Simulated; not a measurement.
{"formula": "MoSe2", "space_group": "P6_3/mmc", "property": "relaxed structure and ground state", "method": {"name": "PBE", "program": "dft", "in_general": "The crystal is relaxed with density functional theory in a plane-wave PAW code, using PBE, a GGA functional, with spin. DFT starts from a learned potential's guess (PET-MAD or PET-OMat) where that lies near the starting structure, and from the starting structure too where the guess goes far. A few collinear magnetic orders are tried wherever a moment survives, and the relaxation keeps the starting symmetry unless such an order lowers it. All this is at 0 K, for perfectly ordered crystals, without zero-point energy, spin–orbit coupling, a Hubbard U or long-range dispersion forces."}, "values": {"volume_Å3_per_atom": 24.08, "density_g_per_cm3": 5.84, "formation_energy_eV_per_atom": -0.684, "band_gap_eV": 1.42, "least_direct_gap_eV": 1.43, "magnetic_order": "none"}, "structure": {"cell": {"a": 3.321, "c": 15.133}, "sites": [["Mo", "2c", "1/3", "2/3", 0.25], ["Se", "4f", "1/3", "2/3", 0.6397]], "relaxed_in": "PBE", "starting_structure": "a calculated one from the Materials Project", "before_relaxation": {"space_group": "P6_3/mmc", "cell": {"a": 3.322, "c": 13.543}, "sites": [["Mo", "2c", "1/3", "2/3", 0.25], ["Se", "4f", "1/3", "2/3", 0.6278]]}}, "measured": ["Measured at an unlisted temperature: a = 3.288 Å and c = 12.900 Å (James and Lavik, Acta Crystallographica 16, 1183, 1963; COD 2310945). The relaxed volume is 19.7% larger. Only the cell is compared, since that entry's coordinates are uncertain."], "notes_on_the_results": {"notes": ["Relaxed MoSe₂: space group P6_3/mmc, 6 atoms in the primitive cell, 24.08 Å³ per atom, 5.84 g/cm³", "Neighbours: Mo has 6 Se at 2.54 Å and 6 Mo at 3.32 Å [MoSe₆ trigonal prism]. Se has 3 Mo at 2.54 Å.", "The strongest bonds, judged by their lengths, form layers, and the shortest contact between those is Se–Se at 4.64 Å.", "Formation energy: −0.684 eV per atom, from bcc Mo (space group Im-3m) and trigonal Se (space group P3_121).", "Magnetism: no moments survive from a start with parallel spins.", "Band gap (PBE): 1.42 eV, indirect, from K to a point near k = (0.18, 0.18, 0). The least direct gap is 1.43 eV, at K. Here k is in the reciprocal axes of the conventional cell."]}, "run_times": {"this_calculation": ["PBE single point (6 atoms, 98 k-points, spin-polarised): 16 s on 4 vCPUs (Intel Xeon).", "PBE relaxation, 3 runs (6 atoms): from 2 s (98 k-points, 2 steps) to 73 s (98 k-points, 16 steps) on 4 vCPUs, summing to 84 s.", "PBE single point with band energies, 2 runs (6 atoms, 98 k-points): 6 s (bands at 24 k-points) and 10 s (bands at 63 k-points) on 4 vCPUs (Intel Xeon).", "Together these used 7.7 vCPU-minutes."]}}